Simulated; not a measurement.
{"material": "amorphous SiO₂/largely crystalline HfO₂ with an oxide layer of 75% In and 25% V", "family": "dipole layers between amorphous silica and largely crystalline hafnia", "design": {"dopant": "In", "codopant": "V", "share": 25}, "added_cations_1e14_per_cm2": {"In": 5.44, "V": 1.81}, "method": "Learned potentials made this structure. NEP89 quenched the two films, and PET-MAD relaxed them, and then, with every mass set to 25 u, melted the middle of the stack at 5000 K, held it at 3200 K for 4.5 ps, cooled it to 1400 K in 9 ps and then to 100 K, and relaxed it. r²SCAN at 500 eV (PAW, Γ point, dipole correction) then relaxed it for up to 12 steps, towards 0.12 eV/Å. Atoms tagged 0 stayed where the potentials put them, and those tagged 2 moved as one body. The undoped stacks' and crystalline oxides' values were calculated beforehand in the DFT code, with the same PAW files. A threshold shift is the vacuum step of a blank, which is the same stack with a layer of HfO₂, less this stack's.", "check_against_measurements": "This method missed its check: for six elements, differences between mean shifts were 0.32 V off, where 0.25 was allowed and predicting no change gives 0.44. That supports a large change's direction, and not its size. The other quantities are unchecked. No measured shift was compared for In. No measured shift was compared for V.", "limits": "There is no silicon channel, gate metal or fixed charge, and the layer was put at the interface by hand. The potentials have no explicit long-range electrostatics. PET-MAD's energies favour large dipoles more than r²SCAN's do, so it probably exaggerates differences between layers. The slab's free faces can set its gap. The melt's height is fixed by an assumed volume for each oxide, which the added thickness mostly repeats.", "note": "This is one small glass. Its step scatters from glass to glass by 0.6 to 1.2 V, depending on the layer, so only the mean of many is a prediction. A state's shares are as the DFT code divides it among the atoms, and another division would give other shares.", "zero_of_the_shifts": "The blank only adds HfO₂ to HfO₂, which should shift nothing, yet its vacuum step lies 0.26 ± 0.05 V from that of the stack with no layer, for an unknown cause. So the zero of these shifts is unsure by about that much, and those from the blank were mostly more negative than the measured ones. This layer's mean shift is negative from the blank and positive from the stack with no layer, so the calculation doesn't show which way it moves a threshold.", "threshold_shift_of_all_cells_V": {"mean": -0.093, "standard_error": 0.066, "cells": 123, "mean_from_the_stack_with_no_layer": 0.174}, "r2SCAN": {"vacuum_step_hafnia_less_silica_eV": -1.013, "slab_gap_eV": 2.163, "highest_filled_state_shares": {"Si": 0.01, "O": 0.95, "Hf": 0.04, "In": 0.0, "V": 0.0}, "lowest_empty_state_shares": {"Si": 0.03, "O": 0.25, "Hf": 0.0, "In": 0.0, "V": 0.72}, "threshold_shift_V": -0.771, "largest_force_left_eV_per_angstrom": 0.114, "dopants": {"In": {"effective_coordination_number": 4.27, "oxygen_bond_angstrom": 2.099, "share_of_its_oxygens_on_Si": 0.45, "share_of_its_oxygens_on_Hf": 0.45}, "V": {"effective_coordination_number": 3.3, "oxygen_bond_angstrom": 1.692, "share_of_its_oxygens_on_Si": 0.62, "share_of_its_oxygens_on_Hf": 0.0}}, "Si_O_Si_bridges": 39, "oxygens_on_one_Si": 19, "O_O_bonds": 0}, "structure_from_the_learned_potentials": {"cell_angstrom": [10.5, 10.5, 29.0], "elements": "Si Si Si O O Si O Si O O O O O Si O Si O Si O O O Si O O Si O O O O O Si Si Si O Si Si O Si O O O O Si O Si O O O O O Si Si O O O Si Si O O O Si O O Si O O O O O O O O O O Hf O Hf Hf Hf O O Hf O O O O O O Hf Hf O Hf Hf O O Hf Hf O O Hf Hf Hf O O O Hf O Hf O Hf Hf O O O O O Hf O O Hf O O O O O O O O O O Hf O O O O O Hf O O Hf O O O Hf In V O O O In O O In O In O In O O O O O O In O V", "tags": "0111111110000101010111011111001000110011111001111100000000010000100101112111222211211221122121221212212121112212111211221111212112112221212222211111111111111111111111", "positions_angstrom": [[6.223, 4.49, 6.401], [5.874, 7.287, 9.715], [8.285, 2.185, 10.251], [3.04, 1.35, 15.159], [4.471, 9.98, 12.251], [2.074, 4.349, 10.636], [1.266, 3.436, 11.67], [9.722, 0.228, 12.058], [1.125, 4.682, 9.322], [4.187, 0.811, 5.75], [7.568, 8.087, 5.852], [6.368, 3.982, 7.929], [7.666, 4.291, 5.653], [3.671, 0.69, 11.533], [9.73, 7.758, 7.333], [3.658, 2.444, 14.159], [4.166, 2.169, 7.944], [0.05, 10.133, 14.889], [9.373, 4.705, 7.587], [7.104, 3.286, 10.663], [3.584, 1.882, 12.622], [8.253, 9.376, 18.608], [4.89, 8.663, 6.205], [2.128, 8.217, 10.878], [1.728, 4.591, 15.305], [6.164, 8.394, 10.88], [8.309, 10.195, 12.653], [7.428, 0.713, 10.511], [3.679, 10.112, 8.044], [10.27, 10.38, 7.061], [7.603, 0.301, 8.947], [9.988, 9.17, 8.074], [6.169, 7.696, 6.661], [6.127, 0.39, 8.226], [5.327, 8.603, 12.284], [3.246, 7.081, 11.065], [9.416, 6.224, 5.304], [9.2, 7.764, 5.798], [9.335, 3.626, 9.88], [2.429, 5.758, 11.366], [9.046, 0.24, 18.305], [10.389, 9.794, 10.925], [1.356, 9.472, 10.268], [8.571, 9.499, 8.752], [10.389, 3.931, 8.6], [0.231, 0.167, 13.342], [8.483, 1.673, 8.662], [6.484, 5.814, 10.18], [3.479, 3.713, 10.197], [3.045, 9.495, 17.564], [9.216, 4.729, 5.957], [3.746, 9.859, 6.424], [6.428, 7.874, 8.284], [5.076, 3.48, 5.795], [2.205, 9.547, 5.883], [0.645, 10.102, 5.727], [0.906, 2.618, 6.058], [0.977, 9.071, 8.695], [0.717, 1.18, 5.256], [4.248, 7.002, 9.746], [3.995, 2.358, 6.324], [5.842, 6.102, 6.363], [2.51, 2.918, 5.932], [4.596, 0.791, 8.707], [4.593, 1.144, 10.263], [0.59, 2.769, 7.678], [10.373, 3.712, 5.381], [2.287, 0.24, 10.766], [10.183, 8.895, 5.032], [4.462, 8.627, 19.758], [5.236, 2.669, 14.641], [4.216, 7.418, 12.331], [9.723, 4.643, 22.146], [6.956, 0.355, 14.951], [7.953, 4.611, 18.529], [1.915, 6.201, 15.296], [0.974, 0.508, 22.439], [6.223, 8.416, 23.535], [2.719, 3.17, 23.538], [6.223, 9.89, 22.146], [4.483, 0.893, 20.206], [9.785, 1.664, 19.633], [6.222, 1.918, 21.953], [0.962, 0.64, 20.417], [4.556, 6.138, 20.291], [4.471, 1.873, 23.911], [0.972, 1.878, 23.911], [1.151, 1.528, 18.197], [6.486, 2.047, 19.923], [9.722, 3.172, 23.538], [2.724, 9.893, 22.152], [9.795, 7.298, 19.713], [6.219, 3.168, 23.537], [7.433, 3.737, 16.553], [0.972, 7.126, 23.911], [9.726, 8.42, 23.54], [2.082, 0.632, 16.728], [2.723, 1.92, 21.952], [2.849, 6.621, 18.093], [4.472, 0.506, 22.437], [4.47, 5.754, 22.431], [2.592, 7.748, 16.336], [6.226, 7.166, 21.949], [5.876, 3.764, 18.953], [7.968, 1.873, 23.909], [4.765, 10.232, 18.496], [6.264, 6.276, 18.094], [2.446, 1.912, 19.745], [7.973, 7.123, 23.904], [0.972, 5.759, 22.435], [6.318, 7.491, 19.807], [0.968, 4.32, 23.964], [9.17, 9.259, 14.977], [2.951, 3.836, 19.226], [1.643, 4.103, 16.842], [4.471, 4.314, 23.959], [0.887, 4.473, 18.676], [1.11, 5.975, 20.218], [9.728, 1.922, 21.954], [2.723, 8.418, 23.538], [8.122, 8.619, 20.138], [0.729, 3.15, 20.108], [0.945, 8.465, 19.635], [7.942, 0.775, 20.402], [7.971, 4.316, 23.96], [7.844, 6.004, 20.191], [9.725, 9.893, 22.151], [6.591, 9.16, 18.342], [8.648, 4.938, 12.232], [6.222, 4.64, 22.146], [2.62, 7.58, 19.91], [9.102, 8.149, 17.98], [4.474, 7.121, 23.904], [2.721, 7.17, 21.951], [9.733, 7.172, 21.952], [0.132, 0.99, 15.792], [7.971, 5.755, 22.433], [3.676, 1.468, 17.819], [2.719, 4.642, 22.149], [7.972, 0.504, 22.438], [4.474, 9.563, 23.963], [7.971, 9.565, 23.963], [0.975, 9.568, 23.968], [4.34, 5.056, 18.588], [7.019, 3.854, 14.287], [8.221, 5.101, 10.599], [9.735, 5.677, 18.431], [1.347, 9.339, 15.535], [0.257, 4.1, 14.727], [5.436, 2.662, 16.806], [2.846, 3.839, 14.359], [6.601, 5.78, 14.253], [5.346, 3.877, 9.619], [9.094, 6.283, 10.012], [10.128, 3.501, 12.8], [9.668, 3.235, 17.991], [5.724, 6.274, 15.956], [4.586, 4.606, 16.645], [4.403, 7.798, 15.833], [9.455, 1.761, 11.493], [6.333, 8.563, 13.562], [8.167, 3.197, 19.904], [6.209, 1.2, 18.083], [9.517, 2.793, 15.993], [8.639, 2.655, 14.082], [7.62, 9.66, 14.144]]}, "structure_after_r2SCAN": {"cell_angstrom": [10.5, 10.5, 29.0], "elements": "Si Si Si O O Si O Si O O O O O Si O Si O Si O O O Si O O Si O O O O O Si Si Si O Si Si O Si O O O O Si O Si O O O O O Si Si O O O Si Si O O O Si O O Si O O O O O O O O O O Hf O Hf Hf Hf O O Hf O O O O O O Hf Hf O Hf Hf O O Hf Hf O O Hf Hf Hf O O O Hf O Hf O Hf Hf O O O O O Hf O O Hf O O O O O O O O O O Hf O O O O O Hf O O Hf O O O Hf In V O O O In O O In O In O In O O O O O O In O V", "tags": "0111111110000101010111011111001000110011111001111100000000010000100101112111222211211221122121221212212121112212111211221111212112112221212222211111111111111111111111", "positions_angstrom": [[6.223, 4.49, 6.401], [5.856, 7.294, 9.705], [8.277, 2.184, 10.228], [2.97, 1.342, 15.022], [4.404, 9.963, 12.233], [2.069, 4.346, 10.604], [1.246, 3.407, 11.597], [9.687, 0.204, 11.991], [1.12, 4.702, 9.297], [4.187, 0.811, 5.75], [7.568, 8.087, 5.852], [6.368, 3.982, 7.929], [7.666, 4.291, 5.653], [3.631, 0.676, 11.493], [9.73, 7.758, 7.333], [3.611, 2.448, 14.052], [4.166, 2.169, 7.944], [0.012, 10.078, 14.792], [9.373, 4.705, 7.587], [7.109, 3.293, 10.66], [3.529, 1.899, 12.523], [8.198, 9.314, 18.447], [4.89, 8.663, 6.205], [2.127, 8.218, 10.874], [1.689, 4.568, 15.197], [6.12, 8.409, 10.864], [8.279, 10.138, 12.571], [7.406, 0.724, 10.489], [3.679, 10.112, 8.044], [10.27, 10.38, 7.061], [7.601, 0.303, 8.933], [9.988, 9.17, 8.074], [6.169, 7.696, 6.661], [6.127, 0.39, 8.226], [5.275, 8.599, 12.263], [3.228, 7.066, 11.042], [9.416, 6.224, 5.304], [9.2, 7.764, 5.798], [9.33, 3.629, 9.864], [2.405, 5.749, 11.348], [9.003, 0.173, 18.135], [10.362, 9.753, 10.881], [1.343, 9.46, 10.255], [8.571, 9.499, 8.752], [10.389, 3.931, 8.6], [0.197, 0.142, 13.263], [8.473, 1.674, 8.639], [6.489, 5.83, 10.164], [3.48, 3.723, 10.172], [2.994, 9.444, 17.42], [9.216, 4.729, 5.957], [3.746, 9.859, 6.424], [6.428, 7.874, 8.284], [5.076, 3.48, 5.795], [2.205, 9.547, 5.883], [0.645, 10.102, 5.727], [0.906, 2.618, 6.058], [0.977, 9.071, 8.695], [0.717, 1.18, 5.256], [4.233, 6.992, 9.724], [3.995, 2.358, 6.324], [5.842, 6.102, 6.363], [2.51, 2.918, 5.932], [4.596, 0.791, 8.707], [4.593, 1.124, 10.258], [0.59, 2.769, 7.678], [10.373, 3.712, 5.381], [2.254, 0.244, 10.72], [10.183, 8.895, 5.032], [4.417, 8.565, 19.599], [5.196, 2.638, 14.496], [4.199, 7.387, 12.31], [9.66, 4.557, 21.972], [7.002, 0.387, 14.864], [7.898, 4.55, 18.378], [1.856, 6.175, 15.16], [0.911, 0.422, 22.264], [6.16, 8.33, 23.361], [2.656, 3.084, 23.364], [6.16, 9.804, 21.972], [4.431, 0.817, 20.041], [9.741, 1.593, 19.476], [6.159, 1.832, 21.779], [0.909, 0.564, 20.239], [4.492, 6.066, 20.109], [4.408, 1.787, 23.737], [0.909, 1.792, 23.737], [1.12, 1.507, 18.048], [6.43, 1.976, 19.76], [9.659, 3.086, 23.364], [2.661, 9.807, 21.978], [9.746, 7.236, 19.544], [6.156, 3.082, 23.363], [7.399, 3.655, 16.404], [0.91, 7.04, 23.737], [9.662, 8.335, 23.366], [2.042, 0.59, 16.596], [2.66, 1.834, 21.778], [2.817, 6.566, 17.922], [4.409, 0.42, 22.263], [4.407, 5.669, 22.257], [2.552, 7.71, 16.202], [6.162, 7.08, 21.775], [5.812, 3.692, 18.789], [7.905, 1.787, 23.735], [4.725, 10.158, 18.333], [6.209, 6.209, 17.929], [2.41, 1.849, 19.606], [7.91, 7.037, 23.73], [0.909, 5.674, 22.261], [6.264, 7.422, 19.647], [0.905, 4.234, 23.79], [9.134, 9.205, 14.874], [2.913, 3.762, 19.086], [1.656, 4.078, 16.73], [4.408, 4.228, 23.785], [0.838, 4.395, 18.543], [1.063, 5.91, 20.045], [9.665, 1.836, 21.78], [2.66, 8.333, 23.364], [8.069, 8.55, 19.974], [0.687, 3.082, 19.979], [0.906, 8.389, 19.445], [7.874, 0.694, 20.22], [7.908, 4.23, 23.786], [7.776, 5.931, 20.025], [9.662, 9.807, 21.977], [6.542, 9.083, 18.165], [8.647, 4.961, 12.203], [6.158, 4.554, 21.972], [2.579, 7.509, 19.751], [9.058, 8.085, 17.822], [4.411, 7.035, 23.73], [2.658, 7.084, 21.777], [9.67, 7.086, 21.778], [0.08, 0.929, 15.693], [7.908, 5.669, 22.259], [3.648, 1.403, 17.653], [2.656, 4.556, 21.975], [7.909, 0.419, 22.264], [4.412, 9.477, 23.788], [7.908, 9.479, 23.789], [0.912, 9.482, 23.794], [4.274, 4.986, 18.408], [6.996, 3.798, 14.155], [8.226, 5.121, 10.576], [9.68, 5.602, 18.288], [1.311, 9.288, 15.394], [0.217, 4.053, 14.656], [5.4, 2.602, 16.665], [2.804, 3.845, 14.232], [6.59, 5.726, 14.125], [5.356, 3.889, 9.624], [9.115, 6.292, 9.993], [10.116, 3.492, 12.73], [9.642, 3.176, 17.848], [5.682, 6.24, 15.806], [4.562, 4.557, 16.47], [4.349, 7.757, 15.667], [9.457, 1.734, 11.422], [6.273, 8.572, 13.543], [8.109, 3.12, 19.726], [6.166, 1.122, 17.92], [9.45, 2.709, 15.871], [8.612, 2.599, 13.937], [7.594, 9.643, 14.072]]}, "run_times": ["melt and quench of 2 cells with the learned potential PET-MAD, 64 runs (166 atoms): 2,128 to 5,548 s each on 4 vCPUs (AMD EPYC, Intel Xeon).", "r²SCAN relaxation, 127 runs (166 atoms): 118 to 1,987 s each on 16 vCPUs (AMD EPYC, Intel Xeon).", "HSE06 single point, 4 runs (166 atoms): 522 to 996 s each on 16 vCPUs (AMD EPYC, Intel Xeon)."]}